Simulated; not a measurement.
{"formula": "Mg3SnBr8", "space_group": "R-3m", "property": "Bader charges", "method": {"name": "r²SCAN+rVV10, with Bader's analysis of the density", "program": "our DFT code", "known_error": "In our tests on over 100 crystals, our DFT code's and VASP's mean charges of an element differed by 0.01 e in the median, and by about 0.3 e at most, in perchlorates, where our DFT code's match a calculation with all the electrons."}, "notes": ["Sites are numbered by element in the order of the structure's list, and are given only where an element's atoms differ by 0.05 e or more.", "A Bader charge is not an oxidation state: in a salt it's usually smaller, and in an alloy it also counts how the atoms share the space.", "Our own script averages the atoms' charges, and gives any maximum of the density on a bond between two like atoms of a non-metal or metalloid to those atoms.", "The values leave out spin–orbit coupling.", "The remaining notes are on the crystal's structure and ground state.", "The gap of a halide in r²SCAN+rVV10 is typically 25 to 35% too narrow, by our tests."], "values": {"mean_charges_e": {"Mg": 1.71, "Sn": 1.17, "Br": -0.79}, "charges_of_unlike_sites_e": {"Br1": -0.86, "Br2": -0.77}, "mean_basin_volumes_Å3": {"Mg": 6.1, "Sn": 22.1, "Br": 37.6}}, "structure": {"cell": {"a": 7.956, "c": 18.833}, "sites": [["Mg", "9d", 0.5, 0, 0.5], ["Sn", "3b", 0, 0, 0.5], ["Br", "6c", 0, 0, 0.2458], ["Br", "18h", 0.1532, 0.8468, 0.0852]], "relaxed_in": "r²SCAN+rVV10", "starting_structure": "a calculated one from the Alexandria database"}, "ground_state": {"method": "r²SCAN+rVV10", "program": "our DFT code", "energy_above_hull_meV_per_atom": 41, "magnetic_order": "none"}, "notes_on_the_results": {"notes": ["The remaining notes are on the crystal's structure and ground state.", "The crystal's relaxation began in space group C2/m with 12 atoms in the primitive cell, and ended within 0.03 Å of the higher symmetry of space group R-3m."]}, "run_times": {"this_property": ["Our DFT code, r²SCAN+rVV10 single point with Bader charges (12 atoms, 5×5×5 k-mesh): 16 s on 16 vCPUs (Intel Xeon)."]}}